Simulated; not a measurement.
{"formula": "BaGa2Ge2", "space_group": "Cmcm", "property": "Bader charges", "method": {"name": "r²SCAN, with Bader's analysis of the density", "program": "our DFT code", "known_error": "In our tests on over 100 crystals, our DFT code's and VASP's mean charges of an element differed by 0.01 e in the median, and by about 0.3 e at most, in perchlorates, where our DFT code's match a calculation with all the electrons."}, "notes": ["A Bader charge is not an oxidation state: in a salt it's usually smaller, and in an alloy it also counts how the atoms share the space.", "Our own script averages the atoms' charges, and gives any maximum of the density on a bond between two like atoms of a non-metal or metalloid to those atoms.", "Electrons between the atoms, as in an electride, count as an atom's unless the density has a maximum there."], "caution": "The crystal's structure or ground state is in some doubt; see the notes after the results.", "values": {"mean_charges_e": {"Ba": 1.31, "Ga": -0.03, "Ge": -0.62}, "mean_basin_volumes_Å3": {"Ba": 27.6, "Ga": 21.9, "Ge": 24.7}}, "structure": {"cell": {"a": 4.389, "b": 10.817, "c": 10.184}, "sites": [["Ba", "4c", 0, 0.0878, 0.25], ["Ga", "8f", 0, 0.3874, 0.0335], ["Ge", "8f", 0, 0.1995, 0.6246]], "relaxed_in": "r²SCAN", "starting_structure": "a calculated one, made by putting other elements into a structure from the Materials Project or the Crystallography Open Database and relaxing it with the learned potential PET-OMat"}, "ground_state": {"method": "r²SCAN", "program": "our DFT code", "energy_above_hull_meV_per_atom": 20, "magnetic_order": "none"}, "notes_on_the_results": {"notes": ["The remaining notes are on the crystal's structure and ground state.", "The crystal lies 20 meV per atom above another structure of this formula, one built by analogy with a form of BaAl₂Ge₂, in space group Pnma."]}, "run_times": {"this_property": ["Our DFT code, r²SCAN single point with Bader charges (10 atoms, 384 k-points): 31 s on 4 vCPUs (AMD EPYC)."]}}